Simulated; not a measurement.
{"formula": "NbRhPt4", "space_group": "C2/m", "property": "plasma frequency and Fermi velocity", "method": {"name": "r²SCAN", "program": "The DFT code and BoltzTraP2 26.3.1", "known_error": "In our tests on 28 metals, its plasma frequencies missed the measured ones by 13% in the median and were mostly too high, most of all in the magnets Fe and FeSn, at 1.7 and 2.6 times the measured."}, "notes": ["BoltzTraP2 interpolated the bands from 1810 irreducible k-points. The sums over the Fermi surface are at 300 K, without spin–orbit coupling. The plasma frequency is Drude's, unscreened. All electrons are taken to have one mean free path λ, which isn't calculated. Correlations that make electrons heavier are left out."], "values": {"plasma_frequency_eV": 4.42, "rms_fermi_velocity_1e5_m_per_s": 3.66, "resistivity_times_mean_free_path_1e-16_ohm_m2": 10.1, "lowest_plasma_frequency_eV": 4.29, "highest_plasma_frequency_eV": 4.56, "resistivity_times_mean_free_path_along_best_axis_1e-16_ohm_m2": 9.31, "resistivity_times_mean_free_path_along_worst_axis_1e-16_ohm_m2": 11.5}, "structure": {"cell": {"a": 4.833, "b": 8.389, "c": 4.807, "beta": 109.92}, "sites": [["Nb", "2a", 0, 0, 0], ["Rh", "2d", 0, 0.5, 0.5], ["Pt", "4g", 0, 0.3359, 0], ["Pt", "4h", 0, 0.1648, 0.5]], "relaxed_in": "r²SCAN", "starting_structure": "a calculated one from the Alexandria database"}, "ground_state": {"method": "r²SCAN", "program": "dft", "energy_above_hull_meV_per_atom": 45, "magnetic_order": "none"}, "notes_on_the_results": {"notes": ["The plasma frequency is 4.56 eV along a, 4.40 along b and 4.29 normal to the ab plane, with a root mean square of 4.42. On their own k-mesh, these sums have 0.85 states per eV and atom at the Fermi level.", "The resistivity times λ is 9.31 × 10⁻¹⁶ Ω m² at 18° from a, 9.81 along b and 11.5 at 18° from the normal to the ab plane, with a harmonic mean of 10.1.", "The remaining notes are on the crystal's structure and ground state.", "The crystal lies 45 meV per atom above another structure of this formula, one built by analogy with a form of Ta₄NbRh, in space group Cmmm."]}, "run_times": {"this_property": ["r²SCAN single point with band energies, 6 runs (6 atoms, 8×8×8 k-mesh): from 5 s (bands at 251 k-points) to 18 s (bands at 905 k-points) on 16 vCPUs, summing to 69 s.", "BoltzTraP2, band interpolation and Boltzmann transport, 3 runs (6 atoms, 6 bands): from 5 s (251 irreducible k-points) to 16 s (1,810 irreducible k-points) on 4 vCPUs (AMD EPYC), summing to 28 s.", "Together these used 20 vCPU-minutes."]}}